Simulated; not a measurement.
{"formula": "Ca3C3Se", "space_group": "Cmmm", "property": "effective masses", "method": {"name": "r²SCAN without spin–orbit coupling or phonons, as the bare bands' conductivity masses, averaged over each edge's carriers at 300 K", "program": "The DFT code and BoltzTraP2 26.3.1"}, "notes": ["A carrier's mass is the harmonic mean over directions.", "The distance to the next band is the least at one k-point, among the states within 0.1 eV of the edge.", "Coordinates of k are in the reciprocal axes of the conventional cell."], "caution": "Some of these results are doubtful; see the notes after them.", "structure": {"cell": {"a": 5.548, "b": 10.838, "c": 4.898}, "sites": [["Ca", "2a", 0, 0, 0], ["Ca", "4j", 0, 0.343, 0.5], ["C", "2d", 0, 0, 0.5], ["C", "4j", 0, 0.1222, 0.5], ["Se", "2b", 0.5, 0, 0]], "relaxed_in": "r²SCAN", "starting_structure": "a calculated one from the Open Quantum Materials Database"}, "values": {"electron_mass_mₑ": 0.45, "electron_masses_by_direction_mₑ": {"along b": 0.22, "along c": 0.81, "along a": 1.3}, "electron_density_of_states_mass_mₑ": 0.59, "effective_density_of_conduction_states_at_300_K_per_cm3": 1.1e+19, "conduction_bottom_at": "zone-boundary point k = (0, 0, 0.5)", "distance_to_the_next_conduction_band_eV": 1.29, "hole_mass_mₑ": 1.0, "hole_masses_by_direction_mₑ": {"along a": 0.59, "along b": 0.98, "along c": 3.6}, "hole_density_of_states_mass_mₑ": 1.2, "effective_density_of_valence_states_at_300_K_per_cm3": 3.3e+19, "valence_top_at": "zone-boundary point k = (0, 1, 0.5)", "distance_to_the_next_valence_band_eV": 0.37}, "ground_state": {"method": "r²SCAN", "program": "dft", "energy_above_hull_meV_per_atom": 132, "magnetic_order": "none"}, "notes_on_the_results": {"notes": ["The gap of these bands, 0.55 eV, is well under HSE06's with spin–orbit coupling, 1.01, so a light band's mass is probably too light.", "The remaining notes are on the crystal's structure and ground state.", "Another structure of this formula, one from OQMD in space group P-6m2, lies 38 meV per atom below the crystal.", "At its size, the gap in r²SCAN is typically 20 to 40% too narrow, by our tests, and can be under half the real one."], "on_the_method": {"known_error": "These bands' gap is far from HSE06's, which our tests don't cover, and a light band's mass can then be off by a factor of two or more."}}, "run_times": {"this_property": ["r²SCAN single point with band energies (7 atoms, 160 k-points, bands at 69 k-points): 13 s on 4 vCPUs (Intel Xeon).", "r²SCAN single point with band energies, 5 runs (7 atoms, 160 k-points): from 7 s (bands at 249 k-points) to 15 s (bands at 251 k-points) on 16 vCPUs (Intel Xeon), summing to 53 s.", "BoltzTraP2, band interpolation and Boltzmann transport (7 atoms, 3 bands, 737 irreducible k-points): 39 s on 4 vCPUs (AMD EPYC).", "Together these used 18 vCPU-minutes."]}}